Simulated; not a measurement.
{"material": "Im-3m Cr(100) on Pm-3m LaPd₃(100)", "family": "joints between two conductors", "design": {"substrate": "LaPd3", "film": "Cr", "fit": 1}, "method": "One abrupt interface between two stoichiometric slabs in vacuum, at 0 K, with the film strained to the substrate. Indices are on the axes of each space group's standard setting. Each crystal was relaxed beforehand in r²SCAN+rVV10 in VASP. The learned potential PET-MAD ranked its faces and endings, and with D3 chose the arrangement, and but for magnetic metals and some other magnets set the film's thinning and inner displacements and each slab's far face, which DFT holds as they are. r²SCAN+rVV10 in our DFT code (PAW, 480 eV, dipole correction) relaxed up to 6 Å on each side of the interface, and the same atoms of each slab alone, for up to three pairs of endings. The values are those of the pair with the highest work of separation less the cost of its two cuts, which is the potential's less what the bare slabs gain in DFT.", "check_against_measurements": {"summary": "The works were compared with published values for 30 pairs. The 6 pairs of solid elements, whose values rest on estimated surface energies, were 0.27 J/m² off (root mean square), but the 24 of a metal on a carbide, nitride or boride, mostly measured as liquid drops and then raised by 28% (the median by which the solid metals' calculated surface energies exceed their liquids' measured surface tensions), were 1.3 J/m² too high on average, and their differences hardly beat predicting none (1.15 against 1.26 J/m²). The work functions of 41 faces, nearly all of elements, were 0.31 eV off, and 0.11 eV too low on average. Works between other compounds, and the distance, are unchecked. About a fifth of the library was added after this comparison: most of its magnets, ordered alloys and semimetals, every crystal of over 24 atoms, and those with Pr, Nd or a noble gas.", "properties": {"work of separation": {"bar": "missed, with an error in a change of 1.18 J/m², against a bar of 0.45 and 1.44 for predicting no change", "least_change_taken_as_resolved": "1.45 J/m²"}, "contact potential": {"bar": "missed, with an error in a change of 0.41 eV, against a bar of 0.30 and 0.82 for predicting no change", "least_change_taken_as_resolved": "0.45 eV"}}}, "warnings": ["r²SCAN makes chromium's moments several times too large, and its real order is a spin-density wave, so these values needn't be real chromium's.", "Chromium's calculated lattice constant is 2.3% over the measured one, so the strains aren't real chromium's.", "Nothing tests how far the two crystals would react in time, or whether this interface could be grown. Other faces, endings or oxygen contents can give very different values."], "substrate": {"formula": "LaPd3", "space_group": "Pm-3m", "lattice_lengths_A": [4.184, 4.184, 4.184], "face": "(100)", "cells_in_the_ending": 1, "outer_planes_before_relaxing": "Pd₂, LaPd at 2.1 Å", "on_the_relaxed_bare_face": "each element's outermost atom lies at a depth of 0.0 Å for Pd and 1.9 Å for La", "bare_work_function_eV": 4.87}, "film": {"formula": "Cr", "space_group": "Im-3m", "lattice_lengths_A": [2.951, 2.951, 2.951], "face": "(100)", "cells_in_the_ending": 1, "outer_planes_before_relaxing": "Cr, Cr at 1.5 Å, Cr at 3.0 Å", "space_group_note": "The group is that without the spins. The cell was relaxed in a magnetic order of lower symmetry.", "note": "The lattice lengths are the unstrained crystal's, and the bare levels the strained film's.", "bare_work_function_eV": 3.84}, "fit": "2 cells of Cr(100) on 1 of LaPd₃(100), with [01-1] along [010], in 17.5 Å² and 28 atoms; the film is strained by +0.3% and +0.3% in the plane and −0.3% along its normal", "values": {"work_of_separation_J_per_m2": 4.1, "shortest_distance_across_A": 2.67, "contact_potential_eV": -1.03}, "standard_errors": {}, "definitions": {"work_of_separation_J_per_m2": "The energy to part the interface into two relaxed slabs, with the film still strained.", "shortest_distance_across_A": "The shortest distance between an atom of the substrate and one of the film.", "contact_potential_eV": "The film's work function less the substrate's, on the bare faces that join."}, "search": ["the learned potential PET-MAD, with D3's dispersion, relaxed 32 placings of 2 pairs of endings, and has a work of separation of 5.55 J/m² for this one", "LaPd₃ ends, before relaxing and in one cell of its face, in Pd₂, LaPd at 2.1 Å", "Cr ends, before relaxing and in one cell of its face, in Cr, Cr at 1.5 Å, Cr at 3.0 Å", "the potential has no spin, and was given V in place of Cr", "in the search, magnetic Cr kept its bulk's structure throughout"], "other_endings": [], "bonding": "shortest distance across 2.67 Å (Cr–Pd, the film's atom first); contacts within 1.17 times their covalent radii and 0.7 Å of both atoms' shortest: Cr–Pd 57.1 per nm² at 2.67–3.12 Å", "magnetism": ["bulk Cr is antiferromagnetic, with 2.7 µB on Cr, which came lowest from 3 collinear starts in VASP's r²SCAN before it was relaxed, by 293 meV for each magnetic atom; longer and non-collinear orders weren't tried, and the real crystal's may differ", "in our DFT code's spheres, which differ from VASP's, its magnetic atoms nearest the interface have 2.9 µB on Cr, against 3.3 µB on Cr at the bare face; inside the slab they have 2.5 µB on Cr", "Cr's cells are counted as magnetic ones, and its slab's moments needn't cancel", "with spins started as in the bulk, the joined cell has −0.8 µB, and its parts 0.0"], "moments_of_the_structures_atoms_bohr_magnetons": [-0.01, -0.0, -0.0, -0.0, 0.0, 0.0, -0.0, -0.0, -0.01, -0.01, 0.1, 0.1, -3.3, 2.66, -2.49, 2.54, -2.52, 2.51, -2.56, 2.9, -3.3, 2.66, -2.49, 2.54, -2.52, 2.51, -2.56, 2.9], "structure": {"cell_A": [[4.184, 0.0, 0.0], [0.0, 4.184, 0.0], [0.0, 0.0, 35.84]], "symbols": "La Pd Pd Pd La Pd Pd Pd La Pd Pd Pd Cr Cr Cr Cr Cr Cr Cr Cr Cr Cr Cr Cr Cr Cr Cr Cr", "substrate_atoms": 12, "positions_from_the_learned_potential_A": [[0.0, 0.0, 6.64], [2.09, 2.09, 7.02], [0.0, 2.09, 8.84], [2.09, 4.18, 8.84], [4.18, 4.18, 10.97], [2.09, 2.09, 10.96], [0.0, 2.09, 13.06], [2.09, 4.18, 13.06], [4.18, 0.01, 15.1], [2.09, 2.1, 15.16], [0.0, 2.09, 17.36], [2.09, 0.0, 17.35], [0.0, 2.09, 29.2], [0.0, 4.18, 27.73], [0.0, 2.09, 26.26], [0.0, 4.18, 24.79], [0.0, 2.09, 23.32], [0.0, 4.18, 21.85], [0.0, 2.09, 20.37], [0.0, 4.18, 18.9], [2.1, 4.18, 29.2], [2.1, 2.09, 27.73], [2.1, 4.18, 26.26], [2.1, 2.09, 24.79], [2.1, 4.18, 23.32], [2.1, 2.09, 21.85], [2.1, 4.18, 20.37], [2.1, 2.09, 18.9]], "relaxed_positions_A": [[0.0, 0.0, 6.64], [2.09, 2.09, 7.02], [0.0, 2.09, 8.84], [2.09, 4.18, 8.84], [4.18, 4.18, 10.97], [2.09, 2.09, 10.96], [-0.0, 2.09, 13.05], [2.09, 4.18, 13.05], [4.18, 0.0, 15.11], [2.09, 2.09, 15.15], [0.0, 2.09, 17.26], [2.09, -0.0, 17.26], [0.0, 2.09, 29.23], [0.0, 4.18, 27.76], [0.0, 2.09, 26.29], [0.0, 4.18, 24.81], [0.0, 2.09, 23.33], [0.0, 4.18, 21.86], [0.0, 2.09, 20.38], [0.0, 4.18, 18.93], [2.1, 4.18, 29.23], [2.1, 2.09, 27.76], [2.1, 4.18, 26.29], [2.1, 2.09, 24.81], [2.1, 4.18, 23.33], [2.1, 2.09, 21.86], [2.09, 4.18, 20.38], [2.09, 2.09, 18.92]], "largest_force_eV_per_A": 0.031}, "run_times": ["structure search with the learned potential PET-MAD and D3 (28 atoms): 104 s on 16 vCPUs (AMD EPYC).", "r²SCAN+rVV10 relaxation of a slab in our DFT code, 3 runs (12 to 28 atoms): 27 to 204 s each on 16 vCPUs (Intel Xeon).", "r²SCAN+rVV10 single point of a slab in our DFT code, 3 runs (12 to 28 atoms): 10 to 231 s each on 16 vCPUs (Intel Xeon)."]}